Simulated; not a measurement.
{"series": "Interstitial H, in a stack of amorphous Al₂O₃ between Mo(110) electrodes with 6.2 more O per nm², by its depth", "what_changes": "its depth", "about": "These values are gathered from the members' own records, and the series may have further members that aren't given here. A pair of members is compared in the methods that have both. The methods disagree on it if two put it in opposite orders, each by more than any stated margin, and it's otherwise too close to tell if one is within that margin. Signs are counted likewise. A percentage is null where the mean size is within the margin. Agreement between methods doesn't show that they're right.", "quantities": [{"quantity": "the formation energy at the electrode's Fermi level, with atoms from their elements, in eV", "methods_and_checks": ["Plane-wave PAW DFT, with waves that fade out about a cutoff of 510 eV and end at 561, a shifted 2×2×1 k-mesh and 0.2 eV of Gaussian smearing, extrapolated to none. The meta-GGA r²SCAN relaxed all the atoms, and so did the screened hybrid HSE06 for a defect that was put over 3.5 Å into the oxide. The other values, with the meta-GGA LAK's and the GGA PBEsol's, are single points on r²SCAN's structures. Each functional's last run had a search for lower electronic states, and a free spin unless a note says otherwise. A hybrid gives the oxide the widest gap of these, and is the least suited to the metal. Against 10 measured barriers for electrons, in stacks with stoichiometric interfaces, HSE06 was 1.34 eV off on average (42% of their size), mostly too low. That failed our check, as it did no better between like cases than predicting no change. Against 8 measured barriers for electrons, in stacks with oxidised interfaces, HSE06 was 0.80 eV off on average (25% of their size), mostly too low. That failed our check, as it did no better between like cases than predicting no change. A defect's shift of the barrier had the measured sign in 9 of 9 cases in HSE06, as a median over sites, though 7 of those medians were under 0.1 eV. No formation energy or size of a shift was checked. The members also differ in their sites' own bonding. The cell is neutral, so any charge on the defect comes from the electrodes, whose Fermi level sets it. Every value is for this cell's 8.9 × 10¹³ defects per cm², with no correction to a lone defect. Inside the oxide that density favours smaller charges, lowers a positive defect's levels and raises a negative one's. No value has vibrations or temperature. "], "members": [{"member": "3.3 Å inside the electrode from interface 1", "HSE06": 0.35, "LAK": 0.49, "r²SCAN": 0.42, "PBEsol": 0.23}, {"member": "1.1 Å from the electrode's outer plane at interface 1", "HSE06": -0.63, "LAK": -0.54, "r²SCAN": -0.55, "PBEsol": -0.62}, {"member": "5.0 Å from the electrode's outer plane at interface 1, in the amorphous Al₂O₃", "HSE06": 0.36, "LAK": 0.77, "r²SCAN": 0.59}, {"member": "6.8 Å from the electrode's outer plane at interface 1, in the amorphous Al₂O₃", "note": "Its charge state is −1 in HSE06, LAK and r²SCAN. By a continuum model that is good to about a factor of two, with a charge of −1 its periodic copies raise the formation energy by roughly 0.1 eV, against a lone defect's between the same electrodes.", "HSE06": 0.61, "LAK": 0.4, "r²SCAN": 0.48}], "agreement": {"margin": 0.05, "all methods": {"on_each_member's_sign": {"agree": 4, "disagree": 0}, "on_each_pair's_order": {"agree": 3, "disagree": 2, "too_close_to_tell": 1}}, "LAK against HSE06": {"on_each_member's_sign": {"agree": 4, "disagree": 0}, "on_each_pair's_order": {"agree": 3, "disagree": 2, "too_close_to_tell": 1}, "mean_difference": 0.108, "mean_absolute_difference_as_percent_of_the_mean_size": 43.6, "mean_absolute_difference_in_changes_between_members_as_percent_of_their_mean_size": 51.2}, "r²SCAN against HSE06": {"on_each_member's_sign": {"agree": 4, "disagree": 0}, "on_each_pair's_order": {"agree": 4, "disagree": 1, "too_close_to_tell": 1}, "mean_difference": 0.0625, "mean_absolute_difference_as_percent_of_the_mean_size": 26.2, "mean_absolute_difference_in_changes_between_members_as_percent_of_their_mean_size": 29.2}, "PBEsol against HSE06": {"on_each_member's_sign": {"agree": 2, "disagree": 0}, "on_each_pair's_order": {"agree": 1, "disagree": 0}, "mean_difference": -0.055, "mean_absolute_difference_as_percent_of_the_mean_size": 13.3, "mean_absolute_difference_in_changes_between_members_as_percent_of_their_mean_size": 13.3}}}, {"quantity": "the shift of the electron barrier at the nearer interface, in eV", "methods_and_checks": ["Plane-wave PAW DFT, with waves that fade out about a cutoff of 510 eV and end at 561, a shifted 2×2×1 k-mesh and 0.2 eV of Gaussian smearing, extrapolated to none. The meta-GGA r²SCAN relaxed all the atoms, and so did the screened hybrid HSE06 for a defect that was put over 3.5 Å into the oxide. The other values, with the meta-GGA LAK's and the GGA PBEsol's, are single points on r²SCAN's structures. Each functional's last run had a search for lower electronic states, and a free spin unless a note says otherwise. A hybrid gives the oxide the widest gap of these, and is the least suited to the metal. Against 10 measured barriers for electrons, in stacks with stoichiometric interfaces, HSE06 was 1.34 eV off on average (42% of their size), mostly too low. That failed our check, as it did no better between like cases than predicting no change. Against 8 measured barriers for electrons, in stacks with oxidised interfaces, HSE06 was 0.80 eV off on average (25% of their size), mostly too low. That failed our check, as it did no better between like cases than predicting no change. A defect's shift of the barrier had the measured sign in 9 of 9 cases in HSE06, as a median over sites, though 7 of those medians were under 0.1 eV. No formation energy or size of a shift was checked. The members also differ in their sites' own bonding. The cell is neutral, so any charge on the defect comes from the electrodes, whose Fermi level sets it. Every value is for this cell's 8.9 × 10¹³ defects per cm², with no correction to a lone defect. Inside the oxide that density favours smaller charges, lowers a positive defect's levels and raises a negative one's. No value has vibrations or temperature. "], "members": [{"member": "3.3 Å inside the electrode from interface 1", "HSE06": -0.03, "LAK": -0.03, "r²SCAN": -0.03, "PBEsol": -0.03}, {"member": "1.1 Å from the electrode's outer plane at interface 1", "HSE06": 0.01, "LAK": 0.02, "r²SCAN": 0.02, "PBEsol": 0.01}], "agreement": {"margin": 0.02, "all methods": {"on_each_member's_sign": {"agree": 1, "disagree": 0, "too_close_to_tell": 1}, "on_each_pair's_order": {"agree": 1, "disagree": 0}}, "LAK against HSE06": {"on_each_member's_sign": {"agree": 1, "disagree": 0, "too_close_to_tell": 1}, "on_each_pair's_order": {"agree": 1, "disagree": 0}, "mean_difference": 0.005, "mean_absolute_difference_as_percent_of_the_mean_size": null, "mean_absolute_difference_in_changes_between_members_as_percent_of_their_mean_size": 25.0}, "r²SCAN against HSE06": {"on_each_member's_sign": {"agree": 1, "disagree": 0, "too_close_to_tell": 1}, "on_each_pair's_order": {"agree": 1, "disagree": 0}, "mean_difference": 0.005, "mean_absolute_difference_as_percent_of_the_mean_size": null, "mean_absolute_difference_in_changes_between_members_as_percent_of_their_mean_size": 25.0}, "PBEsol against HSE06": {"on_each_member's_sign": {"agree": 1, "disagree": 0, "too_close_to_tell": 1}, "on_each_pair's_order": {"agree": 1, "disagree": 0}, "mean_difference": 0.0, "mean_absolute_difference_as_percent_of_the_mean_size": null, "mean_absolute_difference_in_changes_between_members_as_percent_of_their_mean_size": 0.0}}}]}